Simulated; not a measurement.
{"formula": "Rb2TiO3", "space_group": "Cmce", "property": "infrared spectrum", "method": {"name": "r²SCAN, from the harmonic vibrations at Γ and the Born charges", "program": "dft", "known_error": "In our tests of r²SCAN on 200 measured infrared and Raman lines of 41 crystals, half of the frequencies were within 1.6% and nine in ten within 7%, soft ones worst, but no intensity was compared with a measurement."}, "notes": ["By symmetry, the optical modes are 11Ag + 7B1g + 6B2g + 12B3g, seen in Raman spectra alone; 11B1u + 10B2u + 6B3u, seen in infrared spectra alone; and 6Au, seen in neither.", "Only a few kinds of bond are examined in naming a mode's motion, so it may also stretch others.", "The lines are at their harmonic, transverse frequencies. Stability away from Γ wasn't calculated. Intensities are areas, averaged over directions and for a mole of the formula as it's written. A relative one has the largest as 100, and is null where symmetry forbids the line. Brackets give the direction of the field that is absorbed. Only the main shares of the kinetic energy are given.", "The remaining notes are on the crystal's structure and ground state.", "A real form can lie above another if it is made at high pressure or temperature. DFT can also misrank two forms, as r²SCAN puts rutile above anatase, and hcp Co above bcc.", "In a wide-gap oxide of Ti, V, Nb, Ta, Mo or W, the gap in r²SCAN is typically 0 to 15% below the measured edge of absorption, by our tests."], "values": {"infrared_active_lines": 27, "strongest_line_cm-1": 667, "its_intensity_km_per_mol": 1128, "total_intensity_km_per_mol": 3567, "highest_polar_longitudinal_frequency_cm-1": 860, "lines": [{"frequency_cm-1": 40, "symmetry": "B1g", "relative_intensity": null, "raman_active": true, "kinetic_energy": "Rb 64%, Ti 19%, O 17%"}, {"frequency_cm-1": 44, "symmetry": "B1u (∥ c)", "relative_intensity": 0, "raman_active": false, "kinetic_energy": "Rb 85%"}, {"frequency_cm-1": 47, "symmetry": "Au", "relative_intensity": null, "raman_active": false, "kinetic_energy": "Rb 76%, O 21%"}, {"frequency_cm-1": 49, "symmetry": "B2g", "relative_intensity": null, "raman_active": true, "kinetic_energy": "Rb 62%, O 35%"}, {"frequency_cm-1": 50, "symmetry": "Ag", "relative_intensity": null, "raman_active": true, "kinetic_energy": "Rb 59%, Ti 21%, O 20%"}, {"frequency_cm-1": 56, "symmetry": "B3g", "relative_intensity": null, "raman_active": true, "kinetic_energy": "Rb 95%"}, {"frequency_cm-1": 60, "symmetry": "Ag", "relative_intensity": null, "raman_active": true, "kinetic_energy": "Rb 83%"}, {"frequency_cm-1": 68, "symmetry": "B1g", "relative_intensity": null, "raman_active": true, "kinetic_energy": "Rb 90%"}, {"frequency_cm-1": 71, "symmetry": "B2u (∥ b)", "relative_intensity": 0, "raman_active": false, "kinetic_energy": "Rb 96%"}, {"frequency_cm-1": 75, "symmetry": "B1u (∥ c)", "relative_intensity": 0, "raman_active": false, "kinetic_energy": "Rb 92%"}, {"frequency_cm-1": 77, "symmetry": "B3u (∥ a)", "relative_intensity": 1, "raman_active": false, "kinetic_energy": "Rb 82%"}, {"frequency_cm-1": 81, "symmetry": "B2u (∥ b)", "relative_intensity": 0, "raman_active": false, "kinetic_energy": "Rb 81%, O 15%"}, {"frequency_cm-1": 84, "symmetry": "B3g", "relative_intensity": null, "raman_active": true, "kinetic_energy": "Rb 76%"}, {"frequency_cm-1": 85, "symmetry": "B3g", "relative_intensity": null, "raman_active": true, "kinetic_energy": "Rb 96%"}, {"frequency_cm-1": 85, "symmetry": "B2g", "relative_intensity": null, "raman_active": true, "kinetic_energy": "Rb 95%"}, {"frequency_cm-1": 89, "symmetry": "Au", "relative_intensity": null, "raman_active": false, "kinetic_energy": "Rb 78%, O 21%"}, {"frequency_cm-1": 91, "symmetry": "B2g", "relative_intensity": null, "raman_active": true, "kinetic_energy": "O 55%, Rb 43%"}, {"frequency_cm-1": 92, "symmetry": "Ag", "relative_intensity": null, "raman_active": true, "kinetic_energy": "Rb 93%"}, {"frequency_cm-1": 93, "symmetry": "B1u (∥ c)", "relative_intensity": 0, "raman_active": false, "kinetic_energy": "Rb 98%"}, {"frequency_cm-1": 99, "symmetry": "Au", "relative_intensity": null, "raman_active": false, "kinetic_energy": "O 53%, Rb 45%"}, {"frequency_cm-1": 100, "symmetry": "Ag", "relative_intensity": null, "raman_active": true, "kinetic_energy": "Rb 91%"}, {"frequency_cm-1": 100, "symmetry": "B2u (∥ b)", "relative_intensity": 1, "raman_active": false, "kinetic_energy": "Rb 76%, O 15%"}, {"frequency_cm-1": 106, "symmetry": "B3g", "relative_intensity": null, "raman_active": true, "kinetic_energy": "Rb 92%"}, {"frequency_cm-1": 109, "symmetry": "B3u (∥ a)", "relative_intensity": 8, "raman_active": false, "kinetic_energy": "O 59%, Rb 28%"}, {"frequency_cm-1": 112, "symmetry": "B1g", "relative_intensity": null, "raman_active": true, "kinetic_energy": "Rb 43%, O 31%, Ti 26%"}, {"frequency_cm-1": 114, "symmetry": "B2u (∥ b)", "relative_intensity": 5, "raman_active": false, "kinetic_energy": "Rb 61%, O 22%, Ti 17%"}, {"frequency_cm-1": 116, "symmetry": "B3u (∥ a)", "relative_intensity": 0, "raman_active": false, "kinetic_energy": "O 65%, Rb 25%"}, {"frequency_cm-1": 123, "symmetry": "Ag", "relative_intensity": null, "raman_active": true, "kinetic_energy": "Rb 60%, O 23%, Ti 17%"}, {"frequency_cm-1": 130, "symmetry": "B1g", "relative_intensity": null, "raman_active": true, "kinetic_energy": "O 96%"}, {"frequency_cm-1": 137, "symmetry": "B3g", "relative_intensity": null, "raman_active": true, "kinetic_energy": "Rb 34%, Ti 33%, O 33%"}, {"frequency_cm-1": 141, "symmetry": "B1u (∥ c)", "relative_intensity": 7, "raman_active": false, "kinetic_energy": "Rb 42%, O 35%, Ti 22%"}, {"frequency_cm-1": 145, "symmetry": "B1u (∥ c)", "relative_intensity": 2, "raman_active": false, "kinetic_energy": "O 54%, Ti 29%, Rb 16%"}, {"frequency_cm-1": 154, "symmetry": "B3g", "relative_intensity": null, "raman_active": true, "kinetic_energy": "O 59%, Ti 36%"}, {"frequency_cm-1": 167, "symmetry": "Ag", "relative_intensity": null, "raman_active": true, "kinetic_energy": "O 80%"}, {"frequency_cm-1": 167, "symmetry": "B2u (∥ b)", "relative_intensity": 4, "raman_active": false, "kinetic_energy": "O 78%, Rb 17%"}, {"frequency_cm-1": 182, "symmetry": "Au", "relative_intensity": null, "raman_active": false, "kinetic_energy": "O 96%"}, {"frequency_cm-1": 201, "symmetry": "B1g", "relative_intensity": null, "raman_active": true, "kinetic_energy": "O 98%"}, {"frequency_cm-1": 206, "symmetry": "B2g", "relative_intensity": null, "raman_active": true, "kinetic_energy": "O 94%"}, {"frequency_cm-1": 208, "symmetry": "B3u (∥ a)", "relative_intensity": 0, "raman_active": false, "kinetic_energy": "O 99%"}, {"frequency_cm-1": 243, "symmetry": "B3g", "relative_intensity": null, "raman_active": true, "kinetic_energy": "O 74%, Ti 25%"}, {"frequency_cm-1": 244, "symmetry": "Ag", "relative_intensity": null, "raman_active": true, "kinetic_energy": "O 68%, Ti 31%"}, {"frequency_cm-1": 248, "symmetry": "B1u (∥ c)", "relative_intensity": 0, "raman_active": false, "kinetic_energy": "O 72%, Ti 28%"}, {"frequency_cm-1": 263, "symmetry": "B2u (∥ b)", "relative_intensity": 0, "raman_active": false, "kinetic_energy": "O 59%, Ti 38%"}, {"frequency_cm-1": 299, "symmetry": "B2g", "relative_intensity": null, "raman_active": true, "kinetic_energy": "O 97%"}, {"frequency_cm-1": 300, "symmetry": "Au", "relative_intensity": null, "raman_active": false, "kinetic_energy": "O 97%"}, {"frequency_cm-1": 308, "symmetry": "B3u (∥ a)", "relative_intensity": 11, "raman_active": false, "kinetic_energy": "O 68%, Ti 31%"}, {"frequency_cm-1": 309, "symmetry": "B3g", "relative_intensity": null, "raman_active": true, "kinetic_energy": "O 96%"}, {"frequency_cm-1": 319, "symmetry": "B1g", "relative_intensity": null, "raman_active": true, "kinetic_energy": "O 71%, Ti 28%"}, {"frequency_cm-1": 324, "symmetry": "B1u (∥ c)", "relative_intensity": 0, "raman_active": false, "kinetic_energy": "O 96%"}, {"frequency_cm-1": 326, "symmetry": "B2u (∥ b)", "relative_intensity": 0, "raman_active": false, "kinetic_energy": "O 90%"}, {"frequency_cm-1": 328, "symmetry": "B1u (∥ c)", "relative_intensity": 4, "raman_active": false, "kinetic_energy": "O 78%, Ti 21%"}, {"frequency_cm-1": 334, "symmetry": "Ag", "relative_intensity": null, "raman_active": true, "kinetic_energy": "O 88%"}, {"frequency_cm-1": 339, "symmetry": "B3g", "relative_intensity": null, "raman_active": true, "kinetic_energy": "O 85%"}, {"frequency_cm-1": 422, "symmetry": "Ag", "relative_intensity": null, "raman_active": true, "kinetic_energy": "O 55%, Ti 45%"}, {"frequency_cm-1": 424, "symmetry": "B2u (∥ b)", "relative_intensity": 2, "raman_active": false, "kinetic_energy": "O 57%, Ti 42%"}, {"frequency_cm-1": 476, "symmetry": "Au", "relative_intensity": null, "raman_active": false, "kinetic_energy": "Ti 87%"}, {"frequency_cm-1": 478, "symmetry": "B2g", "relative_intensity": null, "raman_active": true, "kinetic_energy": "Ti 86%"}, {"frequency_cm-1": 667, "symmetry": "B3u (∥ a)", "relative_intensity": 100, "raman_active": false, "kinetic_energy": "O 80%, Ti 20%", "motion": "stretches Ti–O"}, {"frequency_cm-1": 667, "symmetry": "B1g", "relative_intensity": null, "raman_active": true, "kinetic_energy": "O 80%, Ti 20%", "motion": "stretches Ti–O"}, {"frequency_cm-1": 725, "symmetry": "B1u (∥ c)", "relative_intensity": 78, "raman_active": false, "kinetic_energy": "O 70%, Ti 30%", "motion": "stretches Ti–O"}, {"frequency_cm-1": 750, "symmetry": "B3g", "relative_intensity": null, "raman_active": true, "kinetic_energy": "O 64%, Ti 35%", "motion": "stretches Ti–O"}, {"frequency_cm-1": 752, "symmetry": "Ag", "relative_intensity": null, "raman_active": true, "kinetic_energy": "O 63%, Ti 37%", "motion": "stretches Ti–O"}, {"frequency_cm-1": 755, "symmetry": "B1u (∥ c)", "relative_intensity": 11, "raman_active": false, "kinetic_energy": "O 63%, Ti 37%", "motion": "stretches Ti–O"}, {"frequency_cm-1": 767, "symmetry": "B2u (∥ b)", "relative_intensity": 75, "raman_active": false, "kinetic_energy": "O 64%, Ti 36%", "motion": "stretches Ti–O"}, {"frequency_cm-1": 800, "symmetry": "B3g", "relative_intensity": null, "raman_active": true, "kinetic_energy": "O 77%, Ti 23%", "motion": "stretches Ti–O"}, {"frequency_cm-1": 815, "symmetry": "Ag", "relative_intensity": null, "raman_active": true, "kinetic_energy": "O 79%, Ti 21%", "motion": "stretches Ti–O"}, {"frequency_cm-1": 823, "symmetry": "B2u (∥ b)", "relative_intensity": 0, "raman_active": false, "kinetic_energy": "O 79%, Ti 21%", "motion": "stretches Ti–O"}, {"frequency_cm-1": 844, "symmetry": "B1u (∥ c)", "relative_intensity": 4, "raman_active": false, "kinetic_energy": "O 100%", "motion": "stretches Ti–O"}, {"frequency_cm-1": 858, "symmetry": "B3g", "relative_intensity": null, "raman_active": true, "kinetic_energy": "O 92%", "motion": "stretches Ti–O"}]}, "structure": {"cell": {"a": 6.008, "b": 11.936, "c": 13.338}, "sites": [["Rb", "8f", 0, 0.0578, 0.1368], ["Rb", "8f", 0, 0.131, 0.5738], ["Ti", "8f", 0, 0.2456, 0.33], ["O", "8e", 0.25, 0.2775, 0.25], ["O", "8f", 0, 0.1018, 0.362], ["O", "8f", 0, 0.1684, 0.9378]], "relaxed_in": "r²SCAN", "starting_structure": "a calculated one from the Materials Project"}, "ground_state": {"method": "r²SCAN", "program": "dft", "energy_above_hull_meV_per_atom": 6, "magnetic_order": "none"}, "notes_on_the_results": {"notes": ["The Born charges, as means over directions and each element's atoms, are 1.22 for Rb, 3.36 for Ti and −1.93 for O. A line's dipole needn't follow from the mean Born charges, since their principal values run from −4.41 to −0.89 for O.", "The remaining notes are on the crystal's structure and ground state.", "The crystal lies 6 meV per atom above another structure of this formula, one built by analogy with a form of K₂TiO₃, in space group Cmcm."]}, "run_times": {"this_property": ["r²SCAN DFPT Γ-point phonons, permittivity and Born charges with their ground state (24 atoms, 24 k-points, further k-points of its own for the field's response): 44 s on 16 vCPUs (AMD EPYC)."]}}